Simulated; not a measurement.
{"material": "amorphous Hf₀.₈Al₀.₂O₁.₃₈N₀.₃₅ on monolayer WSe₂", "family": "amorphous insulators on monolayer channels", "design": {"channel": "WSe2", "host": "Hf", "guest": "Al", "share": 0.2, "nitrogen": 0.2}, "what": "one periodic stack of amorphous Hf₀.₈Al₀.₂O₁.₃₈N₀.₃₅ and monolayer WSe₂, with two interfaces", "formula": "Al9Hf37W12H8N17O66Se24", "method": "A stack is periodic, with one perfect trigonal prismatic sheet of 12 formula units between the two faces of a film of the insulator. The film was melted and quenched alone by the learned potential PET-MAD, with every mass set to 25 u, and four hydrogens on each face, which extra anions balance (two H₂O in an oxide). Restraints kept it within 21 Å, the anions apart, and each hydrogen on an anion near its face. That potential, with D3's dispersion, laid the sheet on the film and set the stack's height. Then r²SCAN+rVV10 relaxed its atoms for up to about eight steps at Γ, and r²SCAN at one other k-point lined up the sheet and the film's middle by the potentials at their atoms. The insulator's edges are medians over 6 cells of the glass alone, which PET-MAD quenched and r²SCAN relaxed. They are from PBE0 with 1/ε∞ of exact exchange, in one snapshot of PET-MAD's zero-point and 300 K vibrations. The sheet is cut from the 2H crystal, as r²SCAN+rVV10 relaxes that. Its edges are the free sheet's in HSE06, each moved as spin–orbit coupling moves r²SCAN's. The code is our DFT code, but for the crystal, the spin–orbit shifts and the glass's ε∞, which are VASP's.", "check_against_measurements": {"summary": "This method failed its check, against 20 barriers for holes by photoemission on MoS₂ and WS₂ of one or more layers. A change of insulator was 1.31 eV off (root mean square), where 0.5 was allowed and predicting no change gives 1.28. The values were 1.0 eV off, and the worst, one each of TiO₂ and ZnO, 2.5 eV. Three changes of channel on silica were 0.95 eV off, against 0.57. Six conduction edges by internal photoemission were from 0.4 eV too low to 1.4 eV too high. These figures are from before hydrogen was tethered to the anions in the melt. The channel's gap, which the barrier for electrons subtracts, is unchecked, as are the density, the permittivity and the bonds.", "properties": {}}, "caveats": ["The barriers rest on the dipoles of the film's faces, which the potential and the assumed amount of hydrogen set, and the standard errors leave that out. The potential feels no long-range field, and nothing keeps a film unpolarised. So a stack's barriers are for the film's middle, between faces whose own can differ by 2 eV. An insulator that is grown on a sheet may meet it quite differently, and its screening of the sheet's gap isn't included.", "A stack has a gap if r²SCAN gives it over 0.3 eV at its one k-point. The others are averaged in, and the mean is unsound if they are the majority.", "By our own rule, a cell is partly crystallised if its cations' strongest Bragg peak is over half a perfect crystal's. Glassy ones have 0.15 to 0.4 of it, and some lie between.", "The hybrid's gaps of these glasses can miss those of real films by about 2 eV either way. Silica's is 9.9 eV against a measured 8.9 (Afanas'ev and Stesmans, 2000).", "The quick quench leaves defects in some films, such as molecules of water, or silicon with under four anions."], "this_stack": {"electron_barrier_ev": 1.472, "hole_barrier_ev": 1.638, "r2scan_gap_at_one_k_point_ev": 2.169}, "mean_of_all_stacks": {"electron_barrier_ev": 1.366, "hole_barrier_ev": 1.744, "percent_with_a_gap": 100.0}, "partly_crystallised": false, "strongest_bragg_peak_of_the_cations": 0.264, "closest_pair_across_without_hydrogen": {"atoms": "Se–O", "angstrom": 3.05}, "hydrogens_on_no_anion": 0, "oxygens_with_two_or_more_hydrogens": 0, "quench_ps": 13.8, "structure_from_learned_potential": {"lattice_angstrom": [[11.424, 0.0, 0.0], [-5.712, 9.894, 0.0], [0.0, 0.0, 24.419]], "sites_fractional": [["W", 0.1497, 0.6487, 0.077], ["Se", 0.8154, 0.3153, 0.0087], ["Se", 0.8172, 0.3157, 0.1454], ["W", 0.3168, 0.9828, 0.077], ["Se", 0.9831, 0.6487, 0.0089], ["Se", 0.9835, 0.649, 0.1454], ["W", 0.1504, 0.15, 0.076], ["Se", 0.8153, 0.8139, 0.0107], ["Se", 0.8152, 0.8142, 0.1443], ["W", 0.3155, 0.4819, 0.0763], ["Se", 0.9825, 0.149, 0.0082], ["Se", 0.9842, 0.151, 0.1433], ["W", 0.4826, 0.8151, 0.077], ["Se", 0.1498, 0.4833, 0.008], ["Se", 0.1496, 0.4818, 0.145], ["W", 0.4829, 0.3155, 0.0769], ["Se", 0.1496, 0.9817, 0.0085], ["Se", 0.1498, 0.9841, 0.1446], ["W", 0.6469, 0.6462, 0.0769], ["Se", 0.3174, 0.3162, 0.008], ["Se", 0.3156, 0.3159, 0.1448], ["W", 0.8162, 0.983, 0.077], ["Se", 0.4828, 0.6492, 0.0083], ["Se", 0.4805, 0.647, 0.1445], ["W", 0.65, 0.1489, 0.0776], ["Se", 0.3167, 0.816, 0.0089], ["Se", 0.3161, 0.8158, 0.1451], ["W", 0.8164, 0.4819, 0.0772], ["Se", 0.4841, 0.1489, 0.0091], ["Se", 0.4829, 0.1492, 0.1456], ["W", 0.9843, 0.8153, 0.0772], ["Se", 0.6499, 0.4815, 0.0087], ["Se", 0.6491, 0.4814, 0.1453], ["W", 0.9833, 0.317, 0.0762], ["Se", 0.6498, 0.9824, 0.009], ["Se", 0.6494, 0.9806, 0.1457], ["O", 0.2129, 0.8625, 0.5558], ["O", 0.9258, 0.4246, 0.6517], ["O", 0.1999, 0.9704, 0.8617], ["O", 0.3226, 0.5014, 0.2797], ["N", 0.1196, 0.8787, 0.2838], ["O", 0.204, 0.4843, 0.3788], ["O", 0.1616, 0.1121, 0.5851], ["Al", 0.6146, 0.2554, 0.5995], ["Al", 0.2066, 0.2106, 0.7478], ["O", 0.3614, 0.3638, 0.7857], ["Hf", 0.0974, 0.3612, 0.449], ["N", 0.4665, 0.6676, 0.3967], ["O", 0.4383, 0.3117, 0.47], ["O", 0.7492, 0.0161, 0.4719], ["Hf", 0.6851, 0.8067, 0.513], ["O", 0.9104, 0.7125, 0.4803], ["Hf", 0.5675, 0.9129, 0.7765], ["Hf", 0.0033, 0.5581, 0.7096], ["O", 0.2043, 0.3414, 0.7041], ["O", 0.8844, 0.4284, 0.7653], ["O", 0.1041, 0.5492, 0.4506], ["Hf", 0.7516, 0.1036, 0.6331], ["O", 0.2924, 0.8195, 0.4628], ["O", 0.1913, 0.145, 0.3133], ["Hf", 0.9223, 0.0299, 0.4363], ["O", 0.0836, 0.7624, 0.3853], ["N", 0.7541, 0.2372, 0.5698], ["O", 0.6043, 0.5932, 0.4944], ["O", 0.9137, 0.6799, 0.7095], ["Hf", 0.946, 0.4053, 0.5714], ["Hf", 0.2712, 0.2505, 0.5136], ["Hf", 0.0477, 0.9927, 0.8409], ["N", 0.7175, 0.8533, 0.7871], ["Hf", 0.7607, 0.5893, 0.534], ["Al", 0.2446, 0.889, 0.339], ["Hf", 0.4781, 0.4895, 0.4256], ["N", 0.6341, 0.1913, 0.668], ["O", 0.6537, 0.5222, 0.3941], ["O", 0.3297, 0.3644, 0.5842], ["Hf", 0.0656, 0.5762, 0.3708], ["Hf", 0.0631, 0.8861, 0.6996], ["Hf", 0.7122, 0.9343, 0.284], ["Hf", 0.4553, 0.138, 0.4496], ["O", 0.4328, 0.1599, 0.6022], ["O", 0.4276, 0.8916, 0.831], ["O", 0.2005, 0.5905, 0.7176], ["Hf", 0.8928, 0.9261, 0.5967], ["Hf", 0.3975, 0.8633, 0.539], ["N", 0.2959, 0.4576, 0.4854], ["Hf", 0.3057, 0.7997, 0.6877], ["N", 0.0142, 0.9364, 0.4059], ["O", 0.6746, 0.313, 0.459], ["Hf", 0.6149, 0.8947, 0.4044], ["O", 0.7458, 0.2787, 0.3508], ["O", 0.9384, 0.1272, 0.61], ["O", 0.3836, 0.0451, 0.3049], ["Hf", 0.202, 0.3404, 0.3209], ["Hf", 0.754, 0.7027, 0.7443], ["O", 0.4345, 0.9765, 0.7324], ["O", 0.4466, 0.7508, 0.7229], ["O", 0.5775, 0.7259, 0.2702], ["O", 0.9084, 0.9897, 0.2511], ["O", 0.7438, 0.8107, 0.432], ["O", 0.902, 0.936, 0.892], ["O", 0.8549, 0.8842, 0.6849], ["Hf", 0.7192, 0.1731, 0.487], ["O", 0.009, 0.2316, 0.3858], ["Al", 0.2929, 0.5097, 0.5645], ["O", 0.9676, 0.8819, 0.7758], ["O", 0.0123, 0.8451, 0.6159], ["O", 0.2755, 0.0703, 0.5052], ["O", 0.9415, 0.5792, 0.5611], ["Hf", 0.8925, 0.2438, 0.3198], ["N", 0.6934, 0.9232, 0.5874], ["Al", 0.5295, 0.3863, 0.76], ["O", 0.6429, 0.4223, 0.5853], ["Hf", 0.57, 0.0962, 0.3331], ["O", 0.7248, 0.1158, 0.2726], ["O", 0.9002, 0.9379, 0.5164], ["Hf", 0.001, 0.9615, 0.3207], ["N", 0.59, 0.6249, 0.6945], ["Al", 0.2628, 0.0307, 0.5848], ["O", 0.6704, 0.9548, 0.6967], ["N", 0.5356, 0.892, 0.3257], ["Hf", 0.5227, 0.4797, 0.6305], ["O", 0.7218, 0.0986, 0.79], ["O", 0.5163, 0.0641, 0.5188], ["Hf", 0.3042, 0.9502, 0.801], ["Hf", 0.315, 0.6484, 0.4542], ["O", 0.1704, 0.8093, 0.7498], ["Hf", 0.1468, 0.8902, 0.4525], ["O", 0.5185, 0.2454, 0.3708], ["Hf", 0.3509, 0.5421, 0.7083], ["O", 0.2568, 0.9728, 0.6591], ["O", 0.0362, 0.242, 0.2734], ["N", 0.2873, 0.0222, 0.3989], ["O", 0.8756, 0.1884, 0.7034], ["Al", 0.0654, 0.7359, 0.5885], ["Al", 0.6998, 0.3852, 0.3903], ["Hf", 0.7402, 0.2502, 0.7432], ["O", 0.2733, 0.0939, 0.7575], ["O", 0.5625, 0.2488, 0.7665], ["O", 0.0929, 0.187, 0.478], ["Hf", 0.8763, 0.031, 0.74], ["N", 0.8077, 0.9979, 0.3562], ["O", 0.0832, 0.0897, 0.6952], ["O", 0.8715, 0.5312, 0.3872], ["O", 0.2526, 0.7308, 0.3337], ["Hf", 0.1321, 0.242, 0.6314], ["N", 0.3986, 0.5846, 0.6288], ["O", 0.4305, 0.851, 0.6221], ["O", 0.5098, 0.8047, 0.4888], ["O", 0.3508, 0.3397, 0.3711], ["O", 0.1179, 0.3924, 0.5854], ["Hf", 0.4377, 0.146, 0.6909], ["N", 0.7296, 0.7131, 0.583], ["Hf", 0.5806, 0.7827, 0.647], ["Al", 0.3413, 0.17, 0.3482], ["O", 0.126, 0.7009, 0.6474], ["O", 0.9271, 0.3108, 0.4914], ["O", 0.2874, 0.6541, 0.5403], ["N", 0.4537, 0.3389, 0.6897], ["Hf", 0.8517, 0.7048, 0.3984], ["N", 0.666, 0.5361, 0.792], ["N", 0.5739, 0.0548, 0.4153], ["O", 0.0637, 0.1487, 0.7963], ["O", 0.9979, 0.442, 0.3121], ["Hf", 0.3999, 0.6783, 0.3206], ["O", 0.8574, 0.7695, 0.3224], ["H", 0.1741, 0.9331, 0.2508], ["H", 0.963, 0.0911, 0.2475], ["H", 0.5859, 0.654, 0.2538], ["H", 0.0517, 0.7841, 0.2709], ["H", 0.7444, 0.855, 0.8273], ["H", 0.8654, 0.8922, 0.9268], ["H", 0.7182, 0.5127, 0.8194], ["H", 0.3544, 0.3787, 0.8241]]}, "structure_after_r2scan": {"lattice_angstrom": [[11.424, 0.0, 0.0], [-5.712, 9.894, 0.0], [0.0, 0.0, 24.419]], "sites_fractional": [["W", 0.0779, 0.6467, 0.0794], ["Se", 0.7439, 0.314, 0.0112], ["Se", 0.7446, 0.314, 0.1482], ["W", 0.2458, 0.9805, 0.0791], ["Se", 0.9111, 0.6467, 0.0111], ["Se", 0.9117, 0.6475, 0.1481], ["W", 0.0778, 0.1471, 0.0792], ["Se", 0.744, 0.8131, 0.0115], ["Se", 0.7435, 0.8129, 0.1467], ["W", 0.2438, 0.48, 0.0793], ["Se", 0.9112, 0.1477, 0.0106], ["Se", 0.9108, 0.1481, 0.1468], ["W", 0.4111, 0.8131, 0.0789], ["Se", 0.0776, 0.4806, 0.0108], ["Se", 0.0778, 0.4801, 0.1482], ["W", 0.4108, 0.3132, 0.0796], ["Se", 0.0793, 0.9808, 0.011], ["Se", 0.0795, 0.9809, 0.1472], ["W", 0.5758, 0.6457, 0.0791], ["Se", 0.2446, 0.3134, 0.0109], ["Se", 0.2438, 0.3134, 0.148], ["W", 0.7441, 0.981, 0.079], ["Se", 0.41, 0.6461, 0.0105], ["Se", 0.4098, 0.6463, 0.1477], ["W", 0.5779, 0.147, 0.0797], ["Se", 0.2443, 0.8132, 0.0107], ["Se", 0.2452, 0.8134, 0.1477], ["W", 0.7444, 0.4806, 0.0798], ["Se", 0.412, 0.1473, 0.011], ["Se", 0.4111, 0.1469, 0.1482], ["W", 0.9122, 0.8139, 0.0794], ["Se", 0.5774, 0.4795, 0.0111], ["Se", 0.577, 0.4804, 0.1481], ["W", 0.9111, 0.3145, 0.0792], ["Se", 0.5775, 0.9808, 0.0107], ["Se", 0.577, 0.979, 0.1478], ["O", 0.2349, 0.8653, 0.5567], ["O", 0.9477, 0.4277, 0.6504], ["O", 0.2125, 0.9701, 0.8599], ["O", 0.3354, 0.4986, 0.2793], ["N", 0.1362, 0.8819, 0.2839], ["O", 0.2305, 0.4907, 0.3814], ["O", 0.1783, 0.1109, 0.5856], ["Al", 0.634, 0.2564, 0.5977], ["Al", 0.2229, 0.2092, 0.7487], ["O", 0.3783, 0.3592, 0.7871], ["Hf", 0.1201, 0.363, 0.4489], ["N", 0.4867, 0.6691, 0.3967], ["O", 0.458, 0.3131, 0.4686], ["O", 0.7706, 0.0189, 0.4705], ["Hf", 0.707, 0.8079, 0.5115], ["O", 0.9297, 0.7139, 0.4788], ["Hf", 0.5862, 0.9158, 0.7758], ["Hf", 0.0231, 0.5591, 0.7089], ["O", 0.2242, 0.3415, 0.7047], ["O", 0.9027, 0.4306, 0.7645], ["O", 0.1224, 0.5503, 0.4507], ["Hf", 0.7716, 0.1063, 0.6313], ["O", 0.3119, 0.8217, 0.4633], ["O", 0.2121, 0.1467, 0.3125], ["Hf", 0.9449, 0.0336, 0.4363], ["O", 0.1021, 0.7632, 0.3854], ["N", 0.7756, 0.2412, 0.5687], ["O", 0.6272, 0.5949, 0.4925], ["O", 0.9326, 0.6803, 0.7091], ["Hf", 0.9676, 0.4083, 0.57], ["Hf", 0.2937, 0.2537, 0.5136], ["Hf", 0.0573, 0.9871, 0.8414], ["N", 0.7352, 0.8531, 0.7859], ["Hf", 0.7819, 0.5907, 0.533], ["Al", 0.2604, 0.8898, 0.3386], ["Hf", 0.4997, 0.4915, 0.4243], ["N", 0.6548, 0.1945, 0.6667], ["O", 0.6731, 0.5227, 0.3915], ["O", 0.3494, 0.3641, 0.5853], ["Hf", 0.0856, 0.5762, 0.3709], ["Hf", 0.083, 0.8858, 0.699], ["Hf", 0.7263, 0.9273, 0.283], ["Hf", 0.4753, 0.1389, 0.4486], ["O", 0.452, 0.1633, 0.6017], ["O", 0.4485, 0.8977, 0.8305], ["O", 0.2199, 0.5907, 0.7161], ["Hf", 0.9163, 0.9308, 0.5958], ["Hf", 0.4192, 0.8659, 0.5385], ["N", 0.3173, 0.4594, 0.4866], ["Hf", 0.3261, 0.8014, 0.6872], ["N", 0.0331, 0.9386, 0.4043], ["O", 0.697, 0.3153, 0.4561], ["Hf", 0.6342, 0.895, 0.4039], ["O", 0.7643, 0.2785, 0.3469], ["O", 0.9585, 0.1302, 0.6097], ["O", 0.401, 0.044, 0.3039], ["Hf", 0.2158, 0.3398, 0.3214], ["Hf", 0.773, 0.7016, 0.7441], ["O", 0.4542, 0.9776, 0.7316], ["O", 0.4658, 0.7514, 0.7233], ["O", 0.5868, 0.72, 0.2684], ["O", 0.917, 0.9789, 0.2464], ["O", 0.7646, 0.8138, 0.4305], ["O", 0.9075, 0.9237, 0.8912], ["O", 0.8699, 0.8855, 0.6835], ["Hf", 0.7409, 0.1759, 0.4853], ["O", 0.0334, 0.2323, 0.3859], ["Al", 0.3126, 0.5112, 0.5647], ["O", 0.9849, 0.8807, 0.775], ["O", 0.0314, 0.8455, 0.6156], ["O", 0.2952, 0.0717, 0.505], ["O", 0.9633, 0.582, 0.5603], ["Hf", 0.9076, 0.232, 0.3202], ["N", 0.7133, 0.9259, 0.5865], ["Al", 0.5466, 0.3825, 0.7614], ["O", 0.663, 0.4243, 0.5846], ["Hf", 0.5874, 0.0948, 0.3313], ["O", 0.7417, 0.1085, 0.2705], ["O", 0.9219, 0.9407, 0.5156], ["Hf", 0.019, 0.971, 0.3188], ["N", 0.611, 0.6271, 0.6938], ["Al", 0.2825, 0.0325, 0.5845], ["O", 0.6885, 0.9583, 0.696], ["N", 0.5539, 0.8896, 0.3259], ["Hf", 0.5425, 0.4792, 0.6307], ["O", 0.7429, 0.1003, 0.7889], ["O", 0.5384, 0.0681, 0.5183], ["Hf", 0.324, 0.9551, 0.8006], ["Hf", 0.3347, 0.65, 0.4541], ["O", 0.1909, 0.8122, 0.75], ["Hf", 0.1647, 0.8927, 0.4517], ["O", 0.5379, 0.2457, 0.3691], ["Hf", 0.3713, 0.5436, 0.7082], ["O", 0.277, 0.9753, 0.6588], ["O", 0.0495, 0.2266, 0.2739], ["N", 0.3067, 0.0241, 0.3984], ["O", 0.8948, 0.1902, 0.7026], ["Al", 0.0864, 0.7383, 0.5881], ["Al", 0.7201, 0.3863, 0.3873], ["Hf", 0.7609, 0.2516, 0.742], ["O", 0.2949, 0.0972, 0.7563], ["O", 0.5806, 0.2455, 0.7662], ["O", 0.1163, 0.1895, 0.4778], ["Hf", 0.8925, 0.0312, 0.739], ["N", 0.8315, 0.0039, 0.3539], ["O", 0.1016, 0.0888, 0.6953], ["O", 0.8912, 0.5323, 0.3827], ["O", 0.2704, 0.7315, 0.334], ["Hf", 0.1526, 0.244, 0.6315], ["N", 0.4187, 0.5848, 0.629], ["O", 0.4506, 0.8524, 0.622], ["O", 0.5303, 0.8062, 0.4886], ["O", 0.3682, 0.3408, 0.3703], ["O", 0.138, 0.3936, 0.5856], ["Hf", 0.4588, 0.1478, 0.69], ["N", 0.7524, 0.717, 0.5817], ["Hf", 0.6034, 0.7856, 0.6469], ["Al", 0.3607, 0.1712, 0.3474], ["O", 0.1444, 0.7058, 0.6482], ["O", 0.9487, 0.3129, 0.4906], ["O", 0.3078, 0.6562, 0.5407], ["N", 0.4759, 0.3418, 0.6904], ["Hf", 0.8721, 0.708, 0.3955], ["N", 0.6839, 0.5341, 0.7917], ["N", 0.5946, 0.0563, 0.414], ["O", 0.0794, 0.1451, 0.7968], ["O", 0.029, 0.4311, 0.3161], ["Hf", 0.4152, 0.6755, 0.3208], ["O", 0.8764, 0.7752, 0.321], ["H", 0.193, 0.9354, 0.2512], ["H", 0.9701, 0.0796, 0.2425], ["H", 0.5911, 0.6452, 0.2524], ["H", 0.0662, 0.7883, 0.2707], ["H", 0.7609, 0.8545, 0.8262], ["H", 0.8588, 0.8823, 0.9244], ["H", 0.7395, 0.5129, 0.8182], ["H", 0.3714, 0.3757, 0.8253]]}, "definitions": "The barrier for holes is the channel's valence edge less the insulator's, and that for electrons is the insulator's conduction edge less the channel's. By our own rule, the glass's valence edge passes over one filled level for every 20 anions, which in oxides usually puts it 0.2 to 0.7 eV under the highest, and with nitrogen can put it further. Its conduction edge passes over up to as many empty levels that are spread over fewer than ten atoms.", "run_times": ["r²SCAN and HSE06 on the channel in our DFT code, 2 runs (3 to 12 atoms): 24 to 45 s each on 16 vCPUs (AMD EPYC, Intel Xeon).", "melt, quench and vibrations of the glass with PET-MAD, 6 runs (109 atoms): 2,021 to 3,197 s each on 4 vCPUs (AMD EPYC).", "r²SCAN relaxation of the glass in our DFT code, 6 runs (109 atoms): 165 to 440 s each on 16 vCPUs (AMD EPYC).", "levels of the glass in our DFT code, once with HSE06 and twice with dielectric-dependent PBE0, 6 runs (109 atoms): 573 to 859 s each on 16 vCPUs (AMD EPYC, Intel Xeon).", "melt and quench of the film with PET-MAD, 16 runs (137 atoms): 1,731 to 6,063 s each on 4 vCPUs (AMD EPYC).", "relaxation of the sheet on the film with PET-MAD and D3, 16 runs (173 atoms): 442 to 648 s each on 4 vCPUs (AMD EPYC).", "r²SCAN+rVV10 relaxation of the stack in our DFT code, 16 runs (173 atoms): 139 to 261 s each on 16 vCPUs (AMD EPYC, Intel Xeon)."]}